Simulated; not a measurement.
{"formula": "CaSi6N8", "space_group": "Imm2", "property": "piezoelectric response", "method": {"name": "r²SCAN, from the Berry phases and stresses of strained cells, the Born charges and the vibrations at Γ, at 0 K", "program": "dft", "known_error": "In our tests of r²SCAN on three crystals like wurtzite, d₃₃ was 2 to 20% from the measured one, and a soft crystal's coefficients, or those whose electrons' and atoms' parts largely cancel, can be much further off."}, "notes": ["The coefficients are the independent ones of one domain, in Voigt's notation, with x along a and y in the plane of a and b. e is for a held strain, and d for a free crystal. Both change sign in the inverted crystal.", "The remaining notes are on the crystal's structure and ground state.", "The gap in r²SCAN is typically 20 to 30% too narrow, by our tests."], "caution": "Some of these results are doubtful; see the notes after them.", "structure": {"cell": {"a": 7.905, "b": 9.228, "c": 4.811}, "sites": [["Ca", "2a", 0, 0, 0], ["Si", "4d", 0, 0.3723, 0.4397], ["Si", "8e", 0.2025, 0.3386, 0.9307], ["N", "4c", 0.2112, 0, 0.3553], ["N", "4d", 0, 0.3154, 0.7854], ["N", "8e", 0.1803, 0.3016, 0.2839]], "relaxed_in": "r²SCAN", "starting_structure": "a guess, made by putting other elements into another crystal's structure, and relaxing or resizing it with learned potentials"}, "values": {"largest_longitudinal_e_C_per_m2": null, "largest_longitudinal_d_pC_per_N": null, "largest_shear_d_pC_per_N": null, "size_of_hydrostatic_d_pC_per_N": null, "largest_longitudinal_g_mV_m_per_N": null, "largest_thickness_coupling_k2_percent": null, "largest_shear_thickness_coupling_k2_percent": null, "largest_clamped_film_e31f_C_per_m2": null, "largest_harvesting_figure_GPa": null, "e_C_per_m2": null, "d_pC_per_N": null}, "ground_state": {"method": "r²SCAN", "program": "dft", "energy_above_hull_meV_per_atom": 43, "magnetic_order": "none"}, "notes_on_the_results": {"notes": ["The numbers that follow are only as calculated, and are too unsure to count as results. A small error in the forces would change the coefficients e by more than a quarter, mostly through the vibration at 26 cm⁻¹. That vibration's kinetic energy is 86% Ca.", "Piezoelectric stress coefficients, with x along a and y in the plane of a and b: e₁₅ = 1.31, e₂₄ = 2.89, e₃₁ = 1.61, e₃₂ = 0.29 and e₃₃ = 1.84 C/m². Strain coefficients, for a free crystal, as calculated but too unsure to count: d₁₅ = 12.7, d₂₄ = 42.3, d₃₁ = 7.6, d₃₂ = −2.4 and d₃₃ = 5.4 pC/N.", "Elastic constants, with the atoms free and no field: C₁₁ = 226, C₁₂ = 84.7, C₁₃ = 16.0, C₂₂ = 288, C₂₃ = 62.6, C₃₃ = 345, C₄₄ = 68.2, C₅₅ = 103 and C₆₆ = 89.4 GPa.", "The longitudinal e is largest in size along (x, y, z) = (0.00, 0.72, 0.69), at +2.80 C/m². Of that, +0.04 comes from the electrons with the atoms held, and +2.76 from the atoms' shifts, to which the vibration at 26 cm⁻¹ (86% Ca, by kinetic energy) gives +2.20.", "A plate's most nearly longitudinal thickness vibration has a coupling k² of up to 13.9%, with the plate's normal along (x, y, z) = (0.74, 0.00, 0.68). Along it, the stiffness against stretching is 249 GPa. A shear thickness vibration's k² is up to 12.4%, with the normal along a. Its motion is along (x, y, z) = (0.00, 0.00, 1.00), with an e of 1.31 C/m² in size and a stiffness at zero field of 103 GPa.", "A clamped film's transverse coefficient e₃₁,f is too unsure to count as a result, since a small error in the forces would change it by more than a quarter.", "The strain coefficients d are too unsure to count one by one, since together they would change by more than a quarter with C₁₁, C₂₂, … C₆₆ each 1 GPa stiffer and the vibrations stiffer by their likely error. Most of that change comes from the vibrations, the lowest of which is at 26 cm⁻¹. So stiffened, the largest longitudinal d would be 8.5 pC/N and the largest shear coefficient would be 20.5 pC/N. A plate's largest voltage coefficient g is less sensitive, and is 71.7 mV m/N in size, with the field along (x, y, z) = (0.71, 0.00, 0.70). The hydrostatic coefficient, which is the polarisation that an equal pressure on all sides gives, is less sensitive, and is 10.6 pC/N in size. For a field along the polar axis, in whichever sense gives the larger result, the least of the three principal strain coefficients is −2.4 pC/N.", "Those oversensitive figures came out as follows: e₃₁,f 3.15 C/m², e₃₁,f²/ε 21.6 GPa, the largest longitudinal d 16.5 pC/N and the largest shear coefficient 42.3 pC/N."]}, "run_times": {"this_property": ["r²SCAN DFPT Γ-point phonons, permittivity and Born charges with their ground state (15 atoms, 72 k-points, further k-points of its own for the field's response): 13 s on 16 vCPUs (AMD EPYC).", "r²SCAN single point with Berry-phase polarisation, 7 runs (15 atoms, 5×5×5 k-mesh): 24 to 36 s each on 4 vCPUs (Intel Xeon), summing to 3.9 min.", "Together these used 19 vCPU-minutes."]}}